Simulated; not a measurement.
{"formula": "TlAuCl2F2", "space_group": "C2/c", "property": "relaxed structure and formation energy", "method": {"name": "r²SCAN+rVV10", "program": "our DFT code", "known_error": "On layered crystals in our tests, it missed measured formation enthalpies by 0.08 eV per atom and volumes by 1.9% on average; but in 131 F-rich crystals, r²SCAN+rVV10, mostly without a U, made every volume smaller than the measured one, by 6% on average. Its competing phases and elements may have used any of our builds. Put on one zero, their energies agreed within 0.13 meV per atom in nine of ten, but about one magnetic run in fifty ended in another state."}, "notes": ["DFT took every step of the relaxation. No distortion of lower symmetry was looked for, except any that an order of spins or orbitals brings, so the crystal may be unstable against one.", "The values with spin–orbit coupling rest on a further run, with no atom moved. All the others leave it out. In our tests on six compounds, our DFT code and VASP differed by 0.01 eV per atom on average in the coupling's effect on the formation energy.", "The hull is built from a list of measured and predicted phases of these elements, in the same method. Most of those were relaxed by a learned potential and then loosely by DFT, which in a few left the potential's cell as it was.", "In our tests the cohesive energies of 22 transition metals missed by 0.4 eV per atom on average, and a compound carries its elements' errors in proportion.", "Without spin–orbit coupling, which lowers free atoms of Tl, Pb, Bi and Po, the cohesive energy is too high.", "The formation energy is relative to hcp Tl, fcc Au, Cl₂ molecules and F₂ molecules.", "Our list of phases has no other structure of this formula, so none was compared.", "In our tests on compounds of Rh, Ir, Pd, Pt or Au with oxygen or a halogen, the gap in r²SCAN+rVV10 was typically 30 to 50% narrower than HSE06's, which may itself be too wide."], "caution": "Some of these results are doubtful; see the notes after them.", "values": {"formation_energy_eV_per_atom": -1.162, "energy_above_hull_meV_per_atom": 92, "cohesive_energy_eV_per_atom": 2.92, "band_gap_eV": 1.58, "gap_is_direct": true, "least_direct_gap_eV": 1.58, "density_g_per_cm3": 6.3, "volume_Å3_per_atom": 22.42, "magnetic_order": "none", "formation_energy_with_spin_orbit_eV_per_atom": -1.143, "band_gap_with_spin_orbit_eV": 1.61, "least_direct_gap_with_spin_orbit_eV": 1.61, "dimensions_of_bonding": 2, "is_polar": false, "nearest_neighbours_Å": {"Au–F": 1.94, "Au–Cl": 2.29, "Tl–F": 2.73}, "neighbours": {"Tl": "4 F (2 at 2.73 and 2 at 2.86 Å) and 2 Cl at 3.22 Å [4 more Cl at 3.65 to 3.72 Å]", "Au": "2 F at 1.94 Å (180° apart) and 2 Cl at 2.29 Å [AuF₂Cl₂ square]", "Cl": "1 Au at 2.29 Å and 1 Tl at 3.22 Å (Au–Cl–Tl 104°)", "F": "1 Au at 1.94 Å and 2 Tl at 2.73 and 2.86 Å"}, "shortest_distances_of_other_pairs_Å": {"Tl–Au": 3.92}, "lowest_mixture_of_other_formulas": [{"formula": "Tl2F5", "space_group": "P6_3mc", "share_of_atoms": 0.467, "formation_energy_eV_per_atom": -2.076, "structure_is_by_analogy": true}, {"formula": "AuCl2", "space_group": "P-1", "share_of_atoms": 0.3, "formation_energy_eV_per_atom": -0.421, "structure_is_from": "the Materials Project"}, {"formula": "TlAuCl4", "space_group": "C2/c", "share_of_atoms": 0.2, "formation_energy_eV_per_atom": -0.794, "structure_is_from": "the Materials Project"}, {"formula": "Au", "share_of_atoms": 0.033}], "energy_above_that_mixture_meV_per_atom": 92}, "structure": {"cell": {"a": 11.908, "b": 4.825, "c": 9.818, "beta": 107.47}, "sites": [["Tl", "4e", 0, 0.2058, 0.25], ["Au", "4c", 0.25, 0.25, 0], ["Cl", "8f", 0.1842, 0.0962, 0.6165], ["F", "8f", 0.0888, 0.3104, 0.8833]], "relaxed_in": "r²SCAN+rVV10", "before_relaxation": {"source": "a calculated one, made by putting other elements into a structure from the Materials Project or the Crystallography Open Database and relaxing it with the learned potential PET-OMat", "space_group": "C2/c", "cell": {"a": 11.969, "b": 5.677, "c": 9.956, "beta": 102.71}, "sites": [["Tl", "4e", 0, 0.1356, 0.25], ["Au", "4c", 0.25, 0.25, 0], ["Cl", "8f", 0.2425, 0.053, 0.6508], ["F", "8f", 0.0835, 0.2214, 0.931]]}}, "notes_on_the_results": {"notes": ["The crystal's relaxation moved far from the starting structure.", "Through its 2 Cl and 4 F, Tl shares edges with 2 Tl, and corners with 6 Au. Through its 2 Cl and 2 F, Au shares corners with 6 Tl.", "The strongest bonds, judged by their lengths, form layers, and the shortest contact between those is Tl–Cl at 3.22 Å.", "Started from a learned potential's guess instead, DFT relaxes the crystal into another form, which isn't clearly lower.", "No moments survive from a start with parallel spins.", "The band gap is direct, at the zone-boundary point k = (0.5, 0.5, −0.5). Here k is in the reciprocal axes of the conventional cell."]}, "run_times": {"relaxation_and_ground_state": ["Our DFT code, r²SCAN+rVV10 single point, 3 runs (12 atoms): from 8 s (24 k-points) to 21 s (30 k-points, spin-polarised) on 4 vCPUs (Intel Xeon), summing to 46 s.", "Our DFT code, r²SCAN+rVV10 relaxation, 6 runs (12 atoms): from 3 s (45 k-points, 2 steps) to 18 s (24 k-points, 11 steps) on 16 vCPUs, summing to 68 s.", "Our DFT code, r²SCAN+rVV10 relaxation (12 atoms, 24 k-points, 2 steps): 10 s on 4 vCPUs (Intel Xeon).", "Our DFT code, r²SCAN+rVV10 single point with band energies, 2 runs (12 atoms, 36 k-points): 5 s (bands at 89 k-points) and 12 s (bands at 38 k-points) on 16 vCPUs.", "Our DFT code, r²SCAN+rVV10 single point with band energies (12 atoms, 36 k-points, bands at 15 k-points): 13 s on 4 vCPUs (Intel Xeon).", "Our DFT code, r²SCAN+rVV10+SOC single point with band energies (12 atoms, 24 k-points, bands at 10 k-points): 5 s on 16 vCPUs (AMD EPYC).", "Together these used 29 vCPU-minutes."]}}